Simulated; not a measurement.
{"formula": "V7S8", "space_group": "P-1", "property": "dielectric response", "method": {"name": "PBEsol+U (U = 2.4 eV on V) perturbation theory, at 0 K, in its magnetic order and averaged over that order's domains", "program": "dft", "known_error": "In our tests of PBEsol on magnetic insulators, nearly all with a U, the electronic permittivity was typically 17% above the measured one (17 crystals, whose mean errors ran from 5 to 40%), and the static one typically 15% off, mostly too high, and at worst by about 43% (19, many measured at room temperature)."}, "notes": ["HSE06, or a U, can also open a gap in a crystal that is really a metal, and an insulator's response then doesn't apply to it.", "The indices and the reflectance, at normal incidence, hold well below the gap and above the vibrations, and the polarisability is by Clausius and Mossotti's relation. A single permittivity is a mean over directions, and the single index and the reflectance follow from the mean electronic permittivity. The principal indices are listed lowest first, and the birefringence is their spread.", "Tensors have x along a and y in the plane of a and b, and a Born tensor is that of the atom at its site's listed position, with a row for each direction of the field. An element's sites are numbered in the structure's order.", "The listed frequencies are harmonic, at Γ and transverse, with each degenerate set given once. Stability away from Γ wasn't calculated.", "The remaining notes are on the crystal's structure and ground state.", "A non-collinear magnetic order, of which none was calculated, may be lower.", "r²SCAN can give a metal moments that are too large, or that the real one lacks, and can choose the wrong order.", "r²SCAN's large moments on V made several metals' volumes over 5% too large in our tests."], "caution": "Some of these results are doubtful; see the notes after them.", "values": {"static_permittivity": 20.3, "electronic_permittivity": 16.8, "ionic_permittivity": 3.55, "refractive_index": 4.1, "principal_refractive_indices": [3.402, 3.479, 5.164], "birefringence": 1.762, "reflectance_below_the_gap": 0.369, "electronic_polarisability_Å3_per_formula_unit": 48.8, "static_permittivity_tensor": [[13.2, -0.1, 1.3], [-0.1, 13.6, 1.2], [1.3, 1.2, 34.2]], "electronic_permittivity_tensor": [[11.6, -0.1, 0.6], [-0.1, 12.1, 0.5], [0.6, 0.5, 26.6]], "born_charges_e": [{"site": "V1", "mean": 0.34, "tensor": [[1.25, -0.02, 0.16], [0.13, 1.01, -0.06], [-0.2, -0.48, -1.24]]}, {"site": "V2", "mean": 0.46, "tensor": [[1.11, 0.09, 0.12], [-0.03, 1.27, -0.27], [0.55, 1.04, -0.98]]}, {"site": "V3", "mean": 0.42, "tensor": [[1.29, 0.07, 0.04], [-0.05, 0.94, -0.21], [0.5, 0.38, -0.96]]}, {"site": "V4", "mean": 2.83, "tensor": [[1.63, 0.25, 0.19], [0.12, 1.78, 0.17], [0.13, 0.23, 5.09]]}, {"site": "V5", "mean": 2.43, "tensor": [[1.91, -0.24, 0.06], [-0.05, 1.93, 0.25], [0.53, 0.14, 3.44]]}, {"site": "S1", "mean": -1.62, "tensor": [[-1.36, -0.05, -0.16], [-0.07, -1.4, -0.04], [-0.05, -0.32, -2.1]]}, {"site": "S2", "mean": -1.39, "tensor": [[-1.06, -0.31, -0.34], [-0.33, -1.42, 0.11], [-0.93, 0.28, -1.68]]}, {"site": "S3", "mean": -1.37, "tensor": [[-1.67, -0.02, -0.06], [0.03, -0.98, -0.3], [-0.4, -1.27, -1.46]]}, {"site": "S4", "mean": -1.5, "tensor": [[-1.27, 0.31, 0.15], [0.29, -1.51, 0.07], [0.3, 0.48, -1.71]]}], "infrared_active_frequencies_cm-1": [108, 131, 166, 166, 182, 186, 188, 205, 210, 212, 231, 241, 270, 280, 293, 306, 316, 329, 330, 337, 349, 351, 358, 365], "permittivity_that_each_adds": [0.01, 0.01, 0.0, 0.61, 0.15, 0.01, 0.14, 0.0, 0.03, 0.06, 0.02, 0.11, 0.39, 0.29, 0.06, 0.5, 0.07, 0.09, 0.1, 0.12, 0.03, 0.19, 0.28, 0.28], "other_optical_frequencies_cm-1": [142, 145, 165, 174, 189, 208, 255, 264, 275, 278, 286, 298, 316, 321, 327, 332, 336, 350], "highest_polar_longitudinal_frequency_cm-1": 378}, "structure": {"cell": {"a": 6.925, "b": 7.015, "c": 6.731, "alpha": 58.68, "beta": 75.11, "gamma": 60.7}, "sites": [["V", "1a", 0, 0, 0], ["V", "1c", 0, 0.5, 0], ["V", "1d", 0.5, 0, 0], ["V", "2i", -0.0053, 0.7317, 0.498], ["V", "2i", 0.4914, 0.259, 0.4848], ["S", "2i", 0.1669, 0.0392, 0.2588], ["S", "2i", 0.1694, 0.549, 0.2385], ["S", "2i", 0.334, 0.9603, 0.7484], ["S", "2i", 0.3326, 0.4561, 0.7438]], "relaxed_in": "r²SCAN", "starting_structure": "a calculated one from the Alexandria database"}, "ground_state": {"method": "r²SCAN", "program": "dft", "energy_above_hull_meV_per_atom": 8, "magnetic_order": "ferrimagnetic", "kind_of_order_is_decided_in_this_method": false}, "notes_on_the_results": {"notes": ["In r²SCAN the gap is under 0.3 eV, so the crystal was relaxed again in PBEsol+U, with a U of 2.4 eV on V. These results are for that crystal, and the structure that is given is the one from which it began. The new cell is 0.1% smaller, and its gap on the k-mesh is 0.16 eV.", "The k-mesh may be coarse for the vibrations. It wasn't refined further, since a small error in their forces would change the static permittivity by under 4%.", "The least direct gap is only 0.33 eV in PBEsol+U, whose gaps are usually too narrow, so the electronic permittivity and the figures that grow with it may be too large. In our tests r²SCAN's ε∞ was 7% above measurement in GaAs, but 29% in Cu₂O, whose band edge has d states.", "Of the 3.55 that the ions add to the mean permittivity, 0.61 comes from the vibration at 166 cm⁻¹ (kinetic energy 64% V and 36% S), 0.50 from that at 306 cm⁻¹ (54% S and 46% V) and 0.39 from that at 270 cm⁻¹ (59% S and 41% V). The polar vibrations' mean frequency, weighted by what each adds and taken over inverse squares, is 243 cm⁻¹.", "The lowest optical vibration's kinetic energy is 66% V and 34% S, and the highest one's 64% S and 36% V.", "The crystal has no gap in r²SCAN, and a separate run found one of 0.73 eV in HSE06.", "With so narrow a gap the electronic permittivity can be far off.", "The structure's symmetry forbids piezoelectricity.", "The remaining notes are on the crystal's structure and ground state.", "The magnetic order is undecided, since the lowest states are too close to rank with confidence.", "In its magnetic order, a distortion shifts atoms by up to 0.04 Å, which is averaged out in the structure that is given.", "The ground state's bands, in r²SCAN, touch or overlap only slightly, and that functional can close a real gap."]}, "run_times": {"this_property": ["r²SCAN+U single point, 4 runs (15 atoms, spin-polarised): from 14 s (4×4×4 k-mesh) to 44 s (180 k-points) on 16 vCPUs (AMD EPYC), summing to 2.0 min.", "r²SCAN+U single point, 2 runs (15 atoms, 3×3×3 k-mesh, spin-polarised, light settings): 14 to 20 s each on 4 vCPUs (AMD EPYC).", "r²SCAN+U search for the lowest filling of the orbitals, 2 runs (15 atoms, spin-polarised, light settings): 22 s (12 k-points) and 30 s (18 k-points) on 4 vCPUs (AMD EPYC).", "r²SCAN+U relaxation (15 atoms, 96 k-points, spin-polarised, 6 steps): 41 s on 16 vCPUs (AMD EPYC).", "PBEsol+U single point, 14 runs (15 atoms, spin-polarised): from 13 s (3×3×3 k-mesh, light settings) to 49 s (4×4×4 k-mesh) on 4 vCPUs (AMD EPYC), summing to 7.0 min.", "PBEsol+U single point (15 atoms, 6×6×6 k-mesh, spin-polarised): 39 s on 16 vCPUs (AMD EPYC).", "PBEsol+U search for the lowest filling of the orbitals, 2 runs (15 atoms, 18 k-points, spin-polarised, light settings): 16 to 24 s each on 4 vCPUs (AMD EPYC).", "PBEsol+U relaxation (15 atoms, 96 k-points, spin-polarised, 6 steps): 41 s on 16 vCPUs (AMD EPYC).", "PBEsol+U single point with band energies, 2 runs (15 atoms, 6×6×6 k-mesh, spin-polarised): 35 s (bands at 14 k-points) and 63 s (bands at 260 k-points) on 16 vCPUs (AMD EPYC).", "PBEsol+U DFPT Γ-point phonons, permittivity and Born charges with their ground state (15 atoms, 6×6×6 k-mesh, further k-points of its own for the field's response, spin-polarised): 10 min on 16 vCPUs (AMD EPYC).", "Together these used 4.9 vCPU-hours."]}}